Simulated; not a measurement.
{"formula": "MgAu2Al", "space_group": "P4/mmm", "property": "Bader charges", "method": {"name": "r²SCAN, with Bader's analysis of the density", "program": "our DFT code", "known_error": "In our tests on over 100 crystals, our DFT code's and VASP's mean charges of an element differed by 0.01 e in the median, and by about 0.3 e at most, in perchlorates, where our DFT code's match a calculation with all the electrons."}, "notes": ["A Bader charge is not an oxidation state: in a salt it's usually smaller, and in an alloy it also counts how the atoms share the space.", "Our own script averages the atoms' charges, and gives any maximum of the density on a bond between two like atoms of a non-metal or metalloid to those atoms.", "Electrons between the atoms, as in an electride, count as an atom's unless the density has a maximum there.", "The values leave out spin–orbit coupling."], "caution": "The crystal's structure or ground state is in some doubt; see the notes after the results.", "values": {"mean_charges_e": {"Mg": 1.64, "Au": -1.65, "Al": 1.65}, "mean_basin_volumes_Å3": {"Mg": 5.3, "Au": 26.4, "Al": 8.3}}, "structure": {"cell": {"a": 4.501, "c": 3.283}, "sites": [["Mg", "1a", 0, 0, 0], ["Au", "2e", 0, 0.5, 0.5], ["Al", "1c", 0.5, 0.5, 0]], "relaxed_in": "r²SCAN", "starting_structure": "a calculated one from the Alexandria database"}, "ground_state": {"method": "r²SCAN", "program": "our DFT code", "energy_above_hull_meV_per_atom": 57, "magnetic_order": "none"}, "notes_on_the_results": {"notes": ["The remaining notes are on the crystal's structure and ground state.", "The crystal lies 57 meV per atom above another structure of this formula, one built by analogy with a form of MgAu₂Ga, in space group P6_3/mmc."]}, "run_times": {"this_property": ["Our DFT code, r²SCAN single point with Bader charges (4 atoms, 3,146 k-points): 16 s on 4 vCPUs (AMD EPYC)."]}}